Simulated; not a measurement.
{"material": "amorphous Al₂SiO₅", "defect": "Ga in place of Al", "method": "These results are calculated by density functional theory, in the hybrid HSE06 unless a key names another functional. The film is modelled by 6 periodic cells, with no surface, which were chosen from 8 for a low energy, a wide gap and few dangling bonds. First the learned potential PET-MAD-S 1.6 quenched them from the melt at about 70 K/ps, with springs to keep hot anions from pairing. r²SCAN then aged each by keeping whichever of over 100 local disturbances lowered it, and r²SCAN+rVV10 relaxed it to zero stress. Plain r²SCAN then relaxed its atoms once more. Each site is a random Al atom of a cell. The film only relaxes about the defect, and isn't melted or annealed with it, so an impurity that was there during growth may be bonded otherwise. Our plane-wave PAW DFT code relaxed each charge at fixed volume and spin, first in r²SCAN (500 eV) from distorted starts and from the neighbouring charges' structures, and then in HSE06 (450 eV) from the best of those, at the k-point (¼, ¼, ¼), with Γ too for the band edges. Spin–orbit coupling and zero-point motion are left out. Charged cells have Kumagai and Oba's correction, and vertical levels that of Gake et al., both in our own code, with the film's dielectric constants from perturbation theory in r²SCAN, at Γ in one to three of its cells.", "known_error": "In our tests, mostly on vacancies, H and main-group guests in oxides and nitrides, a site's thermodynamic level in HSE06 moved by 0.05 eV in VASP at the same structures (root mean square), by 0.2 in a cell four times as large, and by 0.2 with 60% more starts, which moved a mean of six sites by 0.1. Most hardly moved, and a few by 1 eV or more. Those starts moved HSE06's vertical levels by 0.4 eV, and formation energies in both HSE06 and r²SCAN by 0.2, apart from two sites in Si₃N₄. Where we compared them, HSE06's gaps of such cells lay from about 1.5 eV under measured ones (SiO₂ and AlN) to about 1 over (Nb₂O₅), so whether a level near an edge is in a real film's gap isn't settled.", "check_against_measurements": "In HSE06, eleven vertical levels in amorphous oxides were 0.9 eV from measured absorption, photoemission and detrapping energies (root mean square), which misses our bar of 0.6, though an absorption also has the attraction that these leave out. The error in a change was 1.2 eV, against 2.1 for predicting none. HSE06's thermodynamic levels in two silicate glasses failed against redox potentials in melts: under 80% of pairs were in order, and changes were worse than predicting none. A melt compensates each charge and these cells don't, and the errors follow the defect's charge, by about 1 eV for each unit.", "warnings": ["Some of these results are doubtful; see the notes after them."], "definitions": "A level is the Fermi level at which two relaxed charges are equal in energy, whatever barrier lies between them. A vertical level keeps the atoms of its first charge, and has no attraction between electron and hole. Each method's edges are its own highest filled and lowest empty levels of the same cell with nothing added. They can be tail states, and they and the film's own traps can lie on the miscoordinated atoms that a fast quench leaves. U is the level at which a charge gains an electron less that at which it loses one. It is given only at sites where every carrier is on or beside the defect, and the spin on the Ga changes in both steps with no bond between anions made or broken, so its mean needn't be the difference of the mean levels. A carrier counts as spread if under about half of it lies in a sphere of 15 atoms' volume. So small a cell can't hold a shallow, hydrogen-like state. A state with no unpaired electron is spin-restricted. Each method has its own state of each charge, which is the lowest that it found, except that one with a spread carrier has to be 0.7 eV lower to count, and one with a carrier trapped elsewhere 0.5 eV. Charges that weren't tried can be lower, as the film itself can trap further carriers. A bond is any contact within 0.45 Å of the covalent radii's sum that no third atom bridges at over 80°. Formation energies have the Fermi level at the method's own valence edge, and exchange atoms with α-Ga and fcc Al. They leave out what the glass itself gained, where undoing the defect shows a gain. If the Ga held all the change, its formal valence would be the charge plus 3.", "charges_tried": ["+1", "0", "−1", "−2"], "sites": 6, "levels": [{"charges": "+1/0", "above_valence_edge_in_hse06_ev": {"mean": 0.49, "standard_deviation": 0.28, "sites": 6}, "below_conduction_edge_in_hse06_ev": {"mean": 5.25, "standard_deviation": 0.23, "sites": 6}, "above_valence_edge_by_site_in_hse06_ev": [0.75, 0.75, 0.63, 0.5, 0.04, 0.27], "above_valence_edge_where_all_carriers_are_on_or_beside_the_defect_in_hse06_ev": {"mean": 0.04, "sites": 1}, "above_valence_edge_in_r2scan_ev": {"mean": -0.16, "standard_deviation": 0.16, "sites": 6}, "notes_on_hse06": ["At 5 of the 6 sites a carrier lies mainly on the film's atoms beyond the defect's first neighbours at charge +1, in a trap that the film has anyway or that the defect made.", "At 1 of the 6 sites the spin changes on the atoms beside the Ga, and hardly on the Ga itself."]}, {"charges": "0/−1", "above_valence_edge_in_hse06_ev": {"mean": 5.16, "standard_deviation": 0.2, "sites": 6}, "below_conduction_edge_in_hse06_ev": {"mean": 0.57, "standard_deviation": 0.28, "sites": 6}, "above_valence_edge_by_site_in_hse06_ev": [5.21, 5.38, 5.0, 4.94, 5.04, 5.4], "above_valence_edge_in_r2scan_ev": {"mean": 4.19, "standard_deviation": 0.19, "sites": 6}}, {"charges": "−1/−2", "above_valence_edge_in_hse06_ev": {"mean": 4.19, "standard_deviation": 0.37, "sites": 6}, "below_conduction_edge_in_hse06_ev": {"mean": 1.55, "standard_deviation": 0.41, "sites": 6}, "above_valence_edge_by_site_in_hse06_ev": [4.6, 4.57, 3.68, 3.93, 4.34, 4.0], "above_valence_edge_in_r2scan_ev": {"mean": 3.42, "standard_deviation": 0.33, "sites": 6}}, {"charges": "0/−2", "above_valence_edge_in_hse06_ev": {"mean": 4.68, "standard_deviation": 0.25, "sites": 6}, "below_conduction_edge_in_hse06_ev": {"mean": 1.06, "standard_deviation": 0.31, "sites": 6}, "above_valence_edge_by_site_in_hse06_ev": [4.91, 4.97, 4.34, 4.44, 4.69, 4.7], "above_valence_edge_in_r2scan_ev": {"mean": 3.8, "standard_deviation": 0.23, "sites": 6}}], "vertical_levels": [{"from_charge": "+1", "to_charge": "0", "above_valence_edge_in_hse06_ev": {"mean": 1.51, "sites": 1}, "below_conduction_edge_in_hse06_ev": {"mean": 4.17, "sites": 1}, "above_valence_edge_by_site_in_hse06_ev": [null, null, null, null, 1.51, null], "notes_on_hse06": ["At 5 of the 6 sites there is no value, as a carrier lay away from the defect, the orbital nearest the gap wasn't the defect's, the changed state wasn't found on it, or a calculation failed. The mean leaves such sites out."]}, {"from_charge": "−1", "to_charge": "0", "above_valence_edge_in_hse06_ev": {"mean": 2.8, "standard_deviation": 0.23, "sites": 6}, "below_conduction_edge_in_hse06_ev": {"mean": 2.94, "standard_deviation": 0.3, "sites": 6}, "above_valence_edge_by_site_in_hse06_ev": [2.98, 2.53, 2.74, 2.62, 2.79, 3.15]}, {"from_charge": "−1", "to_charge": "−2", "above_valence_edge_in_hse06_ev": {"mean": 6.51, "standard_deviation": 0.14, "sites": 6}, "below_conduction_edge_in_hse06_ev": {"mean": -0.77, "standard_deviation": 0.16, "sites": 6}, "above_valence_edge_by_site_in_hse06_ev": [6.5, 6.29, 6.69, 6.5, 6.43, 6.61], "notes_on_hse06": ["At all 6 sites it lies within the conduction band."]}, {"from_charge": "−2", "to_charge": "−1", "above_valence_edge_in_hse06_ev": {"mean": 2.27, "standard_deviation": 0.61, "sites": 4}, "below_conduction_edge_in_hse06_ev": {"mean": 3.47, "standard_deviation": 0.61, "sites": 4}, "above_valence_edge_by_site_in_hse06_ev": [2.63, 2.82, null, 1.45, 2.19, null], "notes_on_hse06": ["At 2 of the 6 sites there is no value, as a carrier lay away from the defect, the orbital nearest the gap wasn't the defect's, the changed state wasn't found on it, or a calculation failed. The mean leaves such sites out."]}], "u_by_charge_in_hse06_ev": {"−1": {"mean": -0.98, "standard_deviation": 0.33, "sites": 6}}, "states_in_hse06": [{"charge": "+1", "sites_by_where_its_carriers_lie": {"some trapped elsewhere in the film": 5, "on or beside the defect": 1}, "sites_where_it_is_the_lowest_of_the_charges_tried_somewhere_in_the_gap": 6, "sites_by_unpaired_electrons": {"1": 6}, "sites_by_element_with_most_spin": {"O": 6}, "the_guests_spin_and_bonds_are_of": "the 1 of these sites with no carrier elsewhere", "spin_on_the_added_Ga_where_the_state_has_unpaired_electrons": {"mean": -0.01, "sites": 1}, "bonds_of_the_added_Ga": {"O": {"mean_number": 4.0, "mean_length_angstrom": 1.85}}, "formation_energy_in_r2scan_ev": {"mean": 3.15, "standard_deviation": 0.21, "sites": 6}}, {"charge": "0", "sites_where_it_is_the_lowest_of_the_charges_tried_somewhere_in_the_gap": 6, "sites_by_unpaired_electrons": {"0": 6}, "bonds_of_the_added_Ga": {"O": {"mean_number": 4.0, "mean_length_angstrom": 1.85}}, "formation_energy_in_r2scan_ev": {"mean": 2.99, "standard_deviation": 0.12, "sites": 6}}, {"charge": "−1", "sites_by_where_its_carriers_lie": {"on or beside the defect": 6}, "sites_where_it_is_the_lowest_of_the_charges_tried_somewhere_in_the_gap": 0, "sites_by_unpaired_electrons": {"1": 6}, "sites_by_element_with_most_spin": {"Ga": 5, "Al": 1}, "spin_on_the_added_Ga_where_the_state_has_unpaired_electrons": {"mean": 0.49, "standard_deviation": 0.12, "sites": 6}, "bonds_of_the_added_Ga": {"O": {"mean_number": 3.5, "mean_length_angstrom": 1.96}}, "formation_energy_in_r2scan_ev": {"mean": 7.17, "standard_deviation": 0.29, "sites": 6}}, {"charge": "−2", "sites_by_where_its_carriers_lie": {"on or beside the defect": 6}, "sites_where_it_is_the_lowest_of_the_charges_tried_somewhere_in_the_gap": 6, "sites_by_unpaired_electrons": {"0": 6}, "bonds_of_the_added_Ga": {"O": {"mean_number": 2.3, "mean_length_angstrom": 1.99}, "Al": {"mean_number": 0.8, "mean_length_angstrom": 2.6}}, "formation_energy_in_r2scan_ev": {"mean": 10.59, "standard_deviation": 0.54, "sites": 6}}], "film": {"cells": 6, "atoms_in_a_cell": {"Al": 28, "O": 70, "Si": 14}, "atoms_of_all_its_cells_by_number_of_bonds_in_r2scan": {"Al": {"4": 94, "5": 68, "6": 6}, "O": {"2": 172, "3": 244, "4": 4}, "Si": {"4": 80, "5": 4}}, "density_in_r2scan_rvv10_g_per_cm3": 2.79, "static_dielectric_constant_in_r2scan": 6.5, "electronic_dielectric_constant_in_r2scan": 2.54, "gap_in_hse06_ev": 5.74, "gap_in_r2scan_ev": 4.6, "cells_found_to_trap_one_hole_stably_with_nothing_added_in_hse06": "6 of 6", "level_of_that_hole_above_valence_edge_in_hse06_ev": {"mean": 0.53, "standard_deviation": 0.25, "sites": 6}, "cells_found_to_trap_one_electron_stably_with_nothing_added_in_hse06": "3 of 6"}, "notes_on_the_results": {"warnings": ["HSE06 often shares a hole between two O in silica, as at five of our six sites of Al there, where spin resonance finds it on one."]}, "run_times": ["a batch of r²SCAN relaxations in our DFT code, 106 runs (112 atoms): 14 to 617 s each on 16 vCPUs (AMD EPYC).", "a batch of r²SCAN single points in our DFT code, 6 runs (112 atoms): 9 to 12 s each on 16 vCPUs (AMD EPYC).", "a batch of HSE06 relaxations in our DFT code, 39 runs (112 atoms): 47 to 1,693 s each on 16 vCPUs (AMD EPYC, Intel Xeon).", "a batch of HSE06 single points in our DFT code, 12 runs (112 atoms): 20 to 374 s each on 16 vCPUs (AMD EPYC)."]}